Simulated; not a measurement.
{"formula": "Ag3Sn", "space_group": "Pmmn", "property": "Seebeck coefficient against doping and temperature", "of": {"carriers": "electrons"}, "method": {"name": "Boltzmann equation at a constant relaxation time, on r²SCAN's bands with spin–orbit coupling", "program": "The DFT code and BoltzTraP2 26.3.1", "known_error": "In our tests on six undoped semimetals at 300 K, it had the wrong sign in four, and missed the measured coefficients by 9 to 177 μV/K. In later tests with the DFT code on ScAs and WSi₂, whose bands overlap by over 1 eV, it had the right signs, and missed their small coefficients by up to 7 μV/K. Our only test on a doped crystal whose bands overlap by over 0.1 eV in r²SCAN was Cu₃SbSe₄, which is really a semiconductor, and there it missed measured coefficients by up to 340 μV/K."}, "notes": ["Each mass is that of one parabolic band with as many electrons and the same conductivity or Seebeck coefficient. Those are of the electrons alone, and count the undoped crystal's own among them. The Seebeck mass is null where no such band was found.", "The values without an axis are for grains of all orientations side by side.", "While one sign of carrier conducts, the coefficient depends on how the relaxation time changes with energy, and not on its length. The second set of values has scattering in proportion to the density of states, which in doped crystals missed measurements by more, nearly always falling short, and sometimes had the wrong sign. Among undoped semimetals it had the measured sign in CoSi, NbP, NbAs, TaAs and ScAs, but on r²SCAN's bands not in Fe₂VAl.", "Doping only moves the Fermi level in the static crystal's bands, which is crude at 10²¹ per cm³. Phonon drag and polarons are left out, and whether the crystal can be so doped or so heated isn't calculated.", "The remaining notes are on the crystal's structure and ground state.", "r²SCAN puts grey tin, the reference for Sn, about 0.1 eV per atom too far below white tin, the metal (against the real difference in Mehl et al., arXiv:2010.07168). So a metal's formation energy can be about 0.1 eV too high for each Sn atom, as our fit to measured intermetallics also finds, with a wide scatter. That changes its energy above the hull only where elemental Sn is a competing phase."], "caution": "Some of these results are doubtful; see the notes after them.", "structure": {"origin_choice": 2, "cell": {"a": 4.801, "b": 6.005, "c": 5.219}, "sites": [["Ag", "2a", 0.25, 0.25, 0.1731], ["Ag", "4e", 0.25, 0.0004, 0.6623], ["Sn", "2b", 0.25, 0.75, 0.1679]], "relaxed_in": "r²SCAN", "starting_structure": "a measured one from the Crystallography Open Database"}, "values": {"seebeck_coefficient_microvolt_per_K": null}, "ground_state": {"method": "r²SCAN", "program": "dft", "energy_above_hull_meV_per_atom": 19, "magnetic_order": "none"}, "notes_on_the_results": {"notes": ["The interpolation misses further points by about 28 meV, which is more than our check allows. So the figures are only a guide, and aren't counted as this crystal's values.", "The undoped crystal's own electrons and holes change the coefficient by 10 μV/K or more up to 10²¹ per cm³ at 300 K, up to 10²¹ at 600 K and up to 10²¹ at 900 K, and the second set's often at heavier doping and lower temperature too. Those values, of which some even have their sign reversed, hang on the overlap, and on giving electrons and holes the same relaxation time. r²SCAN can close a real gap.", "The bands have an overlap of 4.24 eV, against an overlap of 4.33 eV without spin–orbit coupling. A narrow gap or an overlap can change much with the method, and these results with it.", "Within 0.3 eV of their bottom, the conduction bands have minima at the zone-boundary point k = (0.5, 0.5, 0.5) (one valley). Here k is in the reciprocal axes of the conventional cell. Valleys with a barrier of under 15 meV between them count as one.", "BoltzTraP2 interpolated the bands from 814 k-points that symmetry leaves distinct, and misses further points in and around the overlap by about 28 meV.", "If the real crystal has a gap, even HSE06 may leave it too narrow or closed, since the structure was relaxed without one, which can move the bonds that set it.", "The undoped values hang on the overlap, and the coefficient above all on the assumption that electrons and holes have the same relaxation time. At 300, 600 and 900 K the two sets disagree even in its sign, so the bands alone don't settle it.", "No doping that was calculated gives the coefficient the carriers' own sign, so they have no power factor."]}, "run_times": {"this_property": ["r²SCAN+SOC single point with band energies, 4 runs (8 atoms, 360 k-points): from 19 s (bands at 56 k-points) to 41 s (bands at 258 k-points) on 16 vCPUs (AMD EPYC), summing to 2.3 min.", "BoltzTraP2, band interpolation and Boltzmann transport (8 atoms, 15 bands, 814 irreducible k-points): 32 s on 4 vCPUs (Intel Xeon).", "BoltzTraP2, band interpolation and search for valleys (8 atoms, 15 bands, 814 irreducible k-points): 21 s on 4 vCPUs (Intel Xeon).", "Together these used 41 vCPU-minutes."]}}